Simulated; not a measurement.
{"formula": "Fe3O3(PO4)", "space_group": "R3m", "property": "shifts of the vibrations at Γ with pressure", "method": {"name": "harmonic modes at Γ, from force constants by displacements in r²SCAN+U, in cells with 2% less and more volume, with the shape and atoms relaxed, in the same magnetic order", "program": "The DFT code, with our own scripts for the modes and their slopes", "known_error": "We haven't tested a magnet's slopes against measurement, but in 14 insulators without moments, half of 62 measured slopes, all under 10 cm⁻¹ per GPa, were met within 0.4."}, "notes": ["A Grüneisen parameter is −d ln ν/d ln V, and a slope is that times the frequency over the bulk modulus, both at zero pressure and 0 K.", "Under 50 cm⁻¹ neither a Grüneisen parameter nor a slope counts as a value, since a small error in the forces can change them much.", "In our tests, two codes' Grüneisen parameters differed by up to 0.15 for lines above 170 cm⁻¹, and mostly by up to 0.4 for those from 90 to 150, and none under 90 was compared. For a line near 90 cm⁻¹ that pressure softens fast, they were −5.9 and −4.4.", "Polar modes are taken at their transverse frequencies.", "The remaining notes are on the crystal's structure and ground state.", "In our tests on oxides, the gap in r²SCAN with a U missed measured ones by 0.5 eV on average, and was about as often too wide as too narrow.", "r²SCAN+U can choose the wrong magnetic order, or give one to a crystal that really has none."], "values": {"highest_mode_slope_cm-1_per_GPa": 5.1, "highest_mode_gruneisen_parameter": 0.72, "least_gruneisen_parameter_of_modes_from_50_cm-1": -1.03, "modes": [{"frequency_cm-1": 45, "symmetry": "A2", "allowed_in": "neither Raman nor infrared", "gruneisen_parameter": null, "slope_cm-1_per_GPa": null, "kinetic_energy_and_motion": "O 80%, Fe 20%; turns PO₄ groups"}, {"frequency_cm-1": 131, "symmetry": "E", "allowed_in": "Raman and infrared", "gruneisen_parameter": -0.9, "slope_cm-1_per_GPa": -0.8, "kinetic_energy_and_motion": "O 63%, Fe 25%"}, {"frequency_cm-1": 180, "symmetry": "E", "allowed_in": "Raman and infrared", "gruneisen_parameter": 0.01, "slope_cm-1_per_GPa": 0.0, "kinetic_energy_and_motion": "Fe 70%, O 30%"}, {"frequency_cm-1": 228, "symmetry": "A2", "allowed_in": "neither Raman nor infrared", "gruneisen_parameter": 0.06, "slope_cm-1_per_GPa": 0.1, "kinetic_energy_and_motion": "Fe 72%, O 28%"}, {"frequency_cm-1": 229, "symmetry": "A1", "allowed_in": "Raman and infrared", "gruneisen_parameter": 0.24, "slope_cm-1_per_GPa": 0.4, "kinetic_energy_and_motion": "Fe 70%, O 20%"}, {"frequency_cm-1": 249, "symmetry": "E", "allowed_in": "Raman and infrared", "gruneisen_parameter": -1.03, "slope_cm-1_per_GPa": -1.7, "kinetic_energy_and_motion": "O 79%, Fe 21%"}, {"frequency_cm-1": 307, "symmetry": "A1", "allowed_in": "Raman and infrared", "gruneisen_parameter": -0.14, "slope_cm-1_per_GPa": -0.3, "kinetic_energy_and_motion": "O 84%"}, {"frequency_cm-1": 326, "symmetry": "E", "allowed_in": "Raman and infrared", "gruneisen_parameter": 2.11, "slope_cm-1_per_GPa": 4.5, "kinetic_energy_and_motion": "O 77%, Fe 18%; stretches Fe–O"}, {"frequency_cm-1": 349, "symmetry": "A1", "allowed_in": "Raman and infrared", "gruneisen_parameter": 1.62, "slope_cm-1_per_GPa": 3.7, "kinetic_energy_and_motion": "O 54%, Fe 41%"}, {"frequency_cm-1": 369, "symmetry": "E", "allowed_in": "Raman and infrared", "gruneisen_parameter": 1.13, "slope_cm-1_per_GPa": 2.7, "kinetic_energy_and_motion": "Fe 89%"}, {"frequency_cm-1": 395, "symmetry": "E", "allowed_in": "Raman and infrared", "gruneisen_parameter": 0.39, "slope_cm-1_per_GPa": 1.0, "kinetic_energy_and_motion": "O 96%; bends PO₄ groups"}, {"frequency_cm-1": 492, "symmetry": "A2", "allowed_in": "neither Raman nor infrared", "gruneisen_parameter": 1.93, "slope_cm-1_per_GPa": 6.2, "kinetic_energy_and_motion": "O 92%; stretches Fe–O"}, {"frequency_cm-1": 528, "symmetry": "E", "allowed_in": "Raman and infrared", "gruneisen_parameter": 1.61, "slope_cm-1_per_GPa": 5.5, "kinetic_energy_and_motion": "O 88%; stretches Fe–O"}, {"frequency_cm-1": 541, "symmetry": "A1", "allowed_in": "Raman and infrared", "gruneisen_parameter": 0.35, "slope_cm-1_per_GPa": 1.2, "kinetic_energy_and_motion": "O 61%, P 33%; bends PO₄ groups"}, {"frequency_cm-1": 585, "symmetry": "E", "allowed_in": "Raman and infrared", "gruneisen_parameter": 0.8, "slope_cm-1_per_GPa": 3.0, "kinetic_energy_and_motion": "O 63%, P 29%; bends PO₄ groups"}, {"frequency_cm-1": 622, "symmetry": "A1", "allowed_in": "Raman and infrared", "gruneisen_parameter": 2.13, "slope_cm-1_per_GPa": 8.6, "kinetic_energy_and_motion": "O 82%; stretches Fe–O"}, {"frequency_cm-1": 663, "symmetry": "E", "allowed_in": "Raman and infrared", "gruneisen_parameter": 1.55, "slope_cm-1_per_GPa": 6.7, "kinetic_energy_and_motion": "O 94%; stretches Fe–O"}, {"frequency_cm-1": 906, "symmetry": "A1", "allowed_in": "Raman and infrared", "gruneisen_parameter": 0.98, "slope_cm-1_per_GPa": 5.8, "kinetic_energy_and_motion": "O 66%, P 33%; stretches P–O antisymmetrically"}, {"frequency_cm-1": 1045, "symmetry": "A1", "allowed_in": "Raman and infrared", "gruneisen_parameter": 0.58, "slope_cm-1_per_GPa": 3.9, "kinetic_energy_and_motion": "O 96%; stretches P–O"}, {"frequency_cm-1": 1080, "symmetry": "E", "allowed_in": "Raman and infrared", "gruneisen_parameter": 0.72, "slope_cm-1_per_GPa": 5.1, "kinetic_energy_and_motion": "O 64%, P 36%; stretches P–O antisymmetrically"}], "bulk_modulus_GPa": 153, "percent_change_of_axes_for_1_percent_of_volume": {"a": 0.41, "c": 0.18}}, "structure": {"cell": {"a": 8.03, "c": 6.871}, "sites": [["Fe", "9b", 0.1298, 0.8702, 0], ["P", "3a", 0, 0, 0.5922], ["O", "3a", 0, 0, 0.8223], ["O", "9b", 0.2066, 0.7934, 0.7745], ["O", "9b", 0.2283, 0.7717, 0.1966]], "relaxed_in": "r²SCAN+U (U = 2.5 eV on Fe)", "starting_structure": "a measured one from the Crystallography Open Database"}, "ground_state": {"method": "r²SCAN+U", "program": "dft", "energy_above_hull_meV_per_atom": 6, "magnetic_order": "antiferromagnetic"}, "notes_on_the_results": {"notes": ["A separate calculation of its harmonic spectrum, by frozen waves, found no imaginary mode at its own wavevectors."]}, "run_times": {"this_property": ["r²SCAN+U relaxation in a fixed cell, 5 runs (22 atoms, 175 k-points, spin-polarised): from 15 s (2 steps) to 30 s (5 steps) on 16 vCPUs (AMD EPYC), summing to 1.9 min.", "r²SCAN+U finite-difference Γ-point phonons with their ground state, 3 runs (22 atoms, 4×4×4 k-mesh, spin-polarised): 2.9 to 3.5 min each on 16 vCPUs (AMD EPYC), summing to 9.4 min.", "Together these used 3.0 vCPU-hours."]}}